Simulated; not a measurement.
{"formula": "CsTmMo2O8", "space_group": "P-3m1", "property": "effective masses", "method": {"name": "r²SCAN without spin–orbit coupling or phonons, as the bare bands' conductivity masses, averaged over each edge's carriers at 300 K", "program": "Our DFT code and BoltzTraP2 26.3.1"}, "notes": ["A carrier's mass is the harmonic mean over directions.", "The distance to the next band is the least at one k-point, among the states within 0.1 eV of the edge.", "Real 4f levels, which are left out, can lie within the gap, and then take the place of a band edge.", "The remaining notes are on the crystal's structure and ground state.", "Tm is calculated as trivalent, with its 4f electrons held in the core, so their moment and levels are left out. Its PAW file is pslibrary's, regenerated with an added f projector that was set by agreement with VASP.", "Tm's empty 4f level may really lie below the conduction band, and narrow the gap.", "The gap in r²SCAN is usually too narrow, unless a real 4f level lies inside it."], "caution": "Some of these results are doubtful; see the notes after them.", "values": {"electron_mass_mₑ": 1.6, "electron_masses_by_direction_mₑ": {"in the ab plane": 1.2, "along c": 4.3}, "electron_density_of_states_mass_mₑ": 2.6, "effective_density_of_conduction_states_at_300_K_per_cm3": 1e+20, "conduction_bottom_at": "Γ", "distance_to_the_next_conduction_band_eV": 0.0, "hole_mass_mₑ": 4.3, "hole_masses_by_direction_mₑ": {"in the ab plane": 4.1, "along c": 4.8}, "hole_density_of_states_mass_mₑ": 12, "effective_density_of_valence_states_at_300_K_per_cm3": 1.1e+21, "valence_top_at": "M", "distance_to_the_next_valence_band_eV": 0.0}, "structure": {"cell": {"a": 5.96, "c": 8.162}, "sites": [["Cs", "1a", 0, 0, 0], ["Tm", "1b", 0, 0, 0.5], ["Mo", "2d", "1/3", "2/3", 0.2682], ["O", "2d", "1/3", "2/3", 0.0572], ["O", "6i", 0.1698, 0.8302, 0.3375]], "relaxed_in": "r²SCAN", "starting_structure": "a calculated one from the Open Quantum Materials Database"}, "ground_state": {"method": "r²SCAN", "program": "our DFT code", "energy_above_hull_meV_per_atom": 14, "magnetic_order_without_4f_moments": "none"}, "notes_on_the_results": {"notes": ["Two bands meet at the conduction bottom, to within 5 meV.", "HSE06 puts the valence top at Γ, so the holes' masses may differ from these.", "The remaining notes are on the crystal's structure and ground state.", "The crystal lies 14 meV per atom above another structure of this formula, one from the Materials Project in space group P2/c."], "on_the_method": {"known_error": "We have no test on bands as narrow as its holes', whose masses depend strongly on the functional, and whose real carriers often hop as small polarons."}}, "run_times": {"this_property": ["Our DFT code, r²SCAN single point with band energies, 2 runs (12 atoms, 36 k-points): 8 s (bands at 1 k-point) and 16 s (bands at 31 k-points) on 4 vCPUs (Intel Xeon).", "Our DFT code, r²SCAN single point with band energies, 4 runs (12 atoms, 36 k-points): from 15 s (bands at 320 k-points) to 25 s (bands at 192 k-points) on 16 vCPUs (Intel Xeon), summing to 79 s.", "BoltzTraP2, band interpolation and Boltzmann transport (12 atoms, 9 bands, 452 irreducible k-points): 6 s on 4 vCPUs (Intel Xeon).", "Together these used 23 vCPU-minutes."]}}